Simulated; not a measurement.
{"formula": "Be(H2PO2)2", "space_group": "P4_12_12", "property": "Seebeck coefficient against doping and temperature", "of": {"carriers": "electrons"}, "method": {"name": "Boltzmann equation at a constant relaxation time, on r²SCAN's bands with spin–orbit coupling and without rVV10", "program": "The DFT code and BoltzTraP2 26.3.1", "known_error": "In our only tests with gaps over 1 eV in r²SCAN, on three oxides and TiCoSb, whose gaps reach 2.2 eV, it fell short of all 14 measured coefficients, typically by a third. Our checks add no k-points between the lines that a note describes, so a value can occasionally be off by several times what they show, above all where many bands cross near an edge, as in a supercell."}, "notes": ["Each mass is that of one parabolic band with as many electrons and the same conductivity or Seebeck coefficient.", "The values without an axis are for grains of all orientations side by side.", "While one sign of carrier conducts, the coefficient depends on how the relaxation time changes with energy, and not on its length. The second set of values has scattering in proportion to the density of states, which in doped crystals missed measurements by more, nearly always falling short, and sometimes had the wrong sign.", "Doping only moves the Fermi level in the static crystal's bands, which is crude at 10²¹ per cm³. Phonon drag and polarons are left out, and whether the crystal can be so doped or so heated isn't calculated.", "The remaining notes are on the crystal's structure and ground state.", "The gap in r²SCAN+rVV10 is typically 20 to 30% too narrow, by our tests."], "caution": "Some of these results are doubtful; see the notes after them.", "values": {"net_doping_per_cm3": [1e+18, 1e+19, 1e+20, 1e+21], "seebeck_coefficient_microvolt_per_K": {"300 K": [-686, -489, -298, -130], "600 K": [-778, -580, -382, -189], "900 K": [-815, -617, -418, -221]}, "seebeck_coefficient_with_scattering_by_density_of_states_microvolt_per_K": {"300 K": [-580, -382, -189, -34], "600 K": [-700, -502, -305, -122], "900 K": [-765, -566, -369, -179]}, "seebeck_coefficient_by_axis_microvolt_per_K": {"a": {"300 K": [-682, -484, -294, -128], "600 K": [-776, -578, -380, -187], "900 K": [-813, -615, -417, -219]}, "c": {"300 K": [null, null, null, null], "600 K": [null, null, null, null], "900 K": [null, null, null, null]}}, "conductivity_over_relaxation_time_1e18_per_ohm_m_s": {"300 K": [0.007, 0.07, 0.67, 5.1], "600 K": [0.0037, 0.037, 0.36, 3.2], "900 K": [0.0026, 0.026, 0.25, 2.3]}, "conductivity_over_relaxation_time_by_axis_1e18_per_ohm_m_s": {"a": {"300 K": [0.0081, 0.08, 0.76, 5.7], "600 K": [0.0041, 0.041, 0.41, 3.5], "900 K": [0.0029, 0.029, 0.28, 2.6]}, "c": {"300 K": [null, null, null, null], "600 K": [null, null, null, null], "900 K": [null, null, null, null]}}, "fermi_level_above_the_conduction_band_bottom_eV": {"300 K": [-0.14, -0.08, -0.02, 0.06], "600 K": [-0.36, -0.24, -0.12, 0.01], "900 K": [-0.59, -0.42, -0.24, -0.05]}, "conductivity_mass_in_electron_masses": {"300 K": [4.0, 4.0, 4.2, 5.6], "600 K": [7.6, 7.6, 7.8, 8.9], "900 K": [11, 11, 11, 12]}, "seebeck_mass_in_electron_masses": {"300 K": [4.5, 4.5, 4.6, 5.0], "600 K": [4.5, 4.5, 4.5, 4.4], "900 K": [4.0, 4.0, 4.0, 3.8]}, "highest_power_factor_over_relaxation_time_1e10_W_per_m_K2_s": {"300 K": 9.3, "600 K": 11, "900 K": 11}, "doping_at_that_power_factor_per_cm3": {"300 K": 6e+20, "600 K": 1e+21, "900 K": 1e+21}, "seebeck_coefficient_at_that_power_factor_microvolt_per_K": {"300 K": -170, "600 K": -192, "900 K": -221}, "gap_of_these_bands_eV": 6.5}, "structure": {"cell": {"a": 4.998, "c": 19.024}, "sites": [["Be", "4a", 0.01, 0.01, 0], ["H", "8b", 0.0075, 0.1623, 0.1851], ["H", "8b", 0.018, 0.4378, 0.3543], ["P", "8b", 0.0036, 0.4411, 0.1752], ["O", "8b", 0.0565, 0.2197, 0.9362], ["O", "8b", 0.0617, 0.7113, 0.9715]], "relaxed_in": "r²SCAN+rVV10", "starting_structure": "a measured one from the Crystallography Open Database"}, "ground_state": {"method": "r²SCAN+rVV10", "program": "dft", "energy_above_hull_meV_per_atom": 32, "magnetic_order": "none"}, "notes_on_the_results": {"notes": ["The bands have a gap of 6.50 eV, against a gap of 6.50 eV without spin–orbit coupling.", "The sums count the calculated bands' states within 1.2 eV of the band edges, with BoltzTraP2's limit on the Fermi function's argument (fd._FD_XMAX) set to 60. For the second set, our script finds the mean squared velocity at each energy in bins of 0.005 meV, on up to eight randomly shifted k-meshes.", "BoltzTraP2 interpolated the bands from 387 k-points that symmetry leaves distinct, and misses further points near the edges by about 1 meV. The crystal's lattice planes lie up to 19.0 Å apart, so each k-point near a band edge was put on a line of 16 across the zone, at right angles to those planes. As a check, the sums were repeated with lines of half as many, and with a Fourier series that is smoother from one line to the next, each time with other random shifts. That changes the given tables of Seebeck coefficients and conductivities by 2% or less, with a coefficient's size taken as at least 86 μV/K and at most 500. Any that it changes by over 5%, or doesn't give, is null, as is an axis's coefficient wherever its conductivity is. So is any mass or power factor that rests on one, or itself changes by over 10%, or whose best doping isn't settled.", "The highest power factor is sought among the dopings of 10¹⁷ to 10²¹ per cm³ that give the coefficient the carriers' own sign, and leave the Fermi level within 0.5 eV of the gap. At 900 K it is still rising at one of those limits.", "The remaining notes are on the crystal's structure and ground state.", "Its volume ends 6% smaller than in the measured structure from which it began. The calculation leaves out thermal and zero-point expansion."]}, "run_times": {"this_property": ["r²SCAN single point (44 atoms, 32 k-points): 18 s on 4 vCPUs (AMD EPYC).", "r²SCAN single point (44 atoms, 98 k-points): 16 s on 16 vCPUs (AMD EPYC).", "r²SCAN single point with band energies (44 atoms, 32 k-points, bands at 26 k-points): 21 s on 16 vCPUs (AMD EPYC).", "r²SCAN single point with band energies (44 atoms, 32 k-points, bands at 3 k-points): 21 s on 4 vCPUs (AMD EPYC).", "r²SCAN+SOC single point with band energies, 3 runs (44 atoms, 32 k-points): from 21 s (bands at 20 k-points) to 1.7 min (bands at 70 k-points) on 16 vCPUs, summing to 3.3 min.", "r²SCAN+SOC single point with band energies, 2 runs (44 atoms, 32 k-points): 4.3 min (bands at 168 k-points) and 6.9 min (bands at 167 k-points) on 16 vCPUs (Intel Xeon).", "BoltzTraP2, band interpolation and Boltzmann transport, 3 runs (44 atoms, 56 bands): from 62 s (215 irreducible k-points) to 97 s (387 irreducible k-points) on 4 vCPUs (AMD EPYC), summing to 4.2 min.", "Together these used 4.3 vCPU-hours."]}}